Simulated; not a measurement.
{"formula": "Na5HgS3", "space_group": "C2/c", "property": "orbital make-up of the electronic states", "method": {"name": "r²SCAN, with Löwdin's projections of the states", "program": "our DFT code", "known_error": "In our tests on 61 crystals, our DFT code and VASP agreed within 0.05 eV on a centre and 1 point on a share nine times in ten, but another choice of orbitals often changes a share by 10 to 60% of itself, and typically moves a centre by 0.1 eV, or by 0.3 for an early metal's d and 0.7 for a metal's p."}, "notes": ["Our DFT code projects the states on free atoms' orbitals, made orthogonal by Löwdin's method, and our own script averages over energy, so counts and shares are approximate.", "A shell's centre is the mean energy of the middle 80% of its filled states, over all its element's atoms, and its marks are the means around their 10% and 90% points. Its count includes its share of the bonds, so a formally empty shell has one too.", "Energies are from the Fermi level, and states are counted down to −17 eV. A shell may have gaps between its marks, so its centre is a mean and needn't be a level. Weight in a distant band can pull a mark far out, and the centre too.", "Densities of states are of both spins, and are converged to about 5%, except beside narrow peaks and in dips. Those at the Fermi level are averaged over about 0.1 eV, so beside a steep edge they take in its tail.", "These states are calculated without spin–orbit coupling, which would split Hg 5d."], "caution": "Some of these results are doubtful; see the notes after them.", "values": {"filled_shells": {"Hg 5d": {"electrons_per_atom": 10.0, "centre_eV": -7.11, "lower_mark_eV": -7.4, "upper_mark_eV": -6.8}, "S 3p": {"electrons_per_atom": 5.3, "centre_eV": -2.73, "lower_mark_eV": -4.0, "upper_mark_eV": -2.1}}, "states_at_the_fermi_level_per_eV_per_atom": 0.05, "mean_states_per_eV_per_atom_in_ranges_from_the_fermi_level": {"−1.5 to 0 eV": 0.074, "−0.3 to 0 eV": 0.069, "0 to 0.3 eV": 0.072, "0 to 1.5 eV": 0.074}, "shares_at_the_fermi_level_percent": {"S 3p": 48, "Hg 5d": 1, "the rest": 52}, "states_at_the_fermi_level_per_eV_per_atom_of_its_element": {"Hg 5d": 0.003, "S 3p": 0.071}}, "structure": {"cell": {"a": 14.707, "b": 6.562, "c": 9.273, "beta": 108.42}, "sites": [["Na", "4e", 0, 0.2626, 0.25], ["Na", "8f", 0.165, 0.2576, 0.5896], ["Na", "8f", 0.1654, 0.2487, 0.076], ["Hg", "4e", 0, 0.7702, 0.25], ["S", "4a", 0, 0, 0], ["S", "8f", 0.1716, 0.4877, 0.3363]], "relaxed_in": "r²SCAN", "starting_structure": "a calculated one from the Alexandria database"}, "ground_state": {"method": "r²SCAN", "program": "our DFT code", "energy_above_hull_meV_per_atom": 70, "magnetic_order": "none"}, "notes_on_the_results": {"notes": ["Within 1.5 eV of the Fermi level the density of states, per eV and atom and averaged over about 0.1 eV, is highest (0.15) at −0.95 eV. It stays above half of that from −1.13 to −0.18 eV. Within 1.5 eV of the Fermi level it is lowest (0.000) at the upper end of that range.", "The rest of the states lies in shells that aren't named, such as most elements' outer s, or in no orbital, as between the atoms. At the Fermi level it is so large that the named shells are a poor description. Most metals' empty p shells aren't projected on, so their neighbours' counts and shares take in part of that weight.", "The remaining notes are on the crystal's structure and ground state.", "The ground state's bands, in r²SCAN, touch or overlap only slightly, and that functional can close a real gap."]}, "run_times": {"this_property": ["Our DFT code, r²SCAN single point with density of states (18 atoms, 144 k-points, 968-point k-mesh for the density of states): 95 s on 16 vCPUs (Intel Xeon)."]}}